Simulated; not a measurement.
{"formula": "AuAlS2", "space_group": "Cc", "property": "relaxed structure and formation energy", "method": {"name": "r²SCAN", "program": "our DFT code", "known_error": "On compounds other than oxides and halides in our tests, it missed measured formation enthalpies by 0.06 eV per atom and volumes by 1.6% on average. Its competing phases and elements may have used any of our builds. Put on one zero, their energies agreed within 0.13 meV per atom in nine of ten, but about one magnetic run in fifty ended in another state."}, "notes": ["A learned potential took the relaxation's first steps, and DFT finished it. No distortion of lower symmetry was looked for, except any that an order of spins or orbitals brings, so the crystal may be unstable against one.", "The values with spin–orbit coupling rest on a further run, with no atom moved. All the others leave it out. In our tests on six compounds, our DFT code and VASP differed by 0.01 eV per atom on average in the coupling's effect on the formation energy.", "The hull is built from a list of measured and predicted phases of these elements, in the same method. Most of those were relaxed by a learned potential and then loosely by DFT, which in a few left the potential's cell as it was.", "In our tests the cohesive energies of 22 transition metals missed by 0.4 eV per atom on average, and a compound carries its elements' errors in proportion.", "A label such as S1 counts that element's sites, in the structure's order.", "The formation energy is relative to fcc Au, fcc Al and orthorhombic S₈.", "The gap in r²SCAN is typically 20 to 30% too narrow, by our tests.", "With spin–orbit coupling a gap in r²SCAN is usually too narrow, so it needn't be nearer the real one than the gap without."], "values": {"formation_energy_eV_per_atom": -0.787, "energy_above_hull_meV_per_atom": 70, "cohesive_energy_eV_per_atom": 4.02, "band_gap_eV": 1.73, "gap_is_direct": false, "least_direct_gap_eV": 2.48, "density_g_per_cm3": 5.48, "volume_Å3_per_atom": 21.81, "magnetic_order": "none", "formation_energy_with_spin_orbit_eV_per_atom": -0.777, "band_gap_with_spin_orbit_eV": 1.55, "least_direct_gap_with_spin_orbit_eV": 2.25, "dimensions_of_bonding": 3, "is_polar": true, "nearest_neighbours_Å": {"Al–S": 2.27, "Au–S": 2.32}, "neighbours": {"Au": "2 S at 2.32 and 2.35 Å (161° apart) and 1 Al at 2.96 Å [1 more S at 3.31 Å]", "Al": "4 S (1 at 2.27, 1 at 2.28 and 2 at 2.29 Å) and 1 Au at 2.96 Å [AlS₄ tetrahedron, angles 100 to 119°]", "S1": "2 Al at 2.27 and 2.29 Å and 1 Au at 2.35 Å", "S2": "2 Al at 2.28 and 2.29 Å and 1 Au at 2.32 Å"}, "shortest_distances_of_other_pairs_Å": {"Au–Au": 3.11, "Al–Al": 3.74}, "lowest_mixture_of_other_formulas": [{"formula": "Al2S3", "space_group": "I4_1/amd", "share_of_atoms": 0.625, "formation_energy_eV_per_atom": -1.244, "structure_is_from": "the Materials Project"}, {"formula": "Au2S", "space_group": "Pn-3m", "share_of_atoms": 0.375, "formation_energy_eV_per_atom": -0.112, "structure_is_from": "the Materials Project"}], "energy_above_that_mixture_meV_per_atom": 32}, "structure": {"cell": {"a": 8.573, "b": 8.723, "c": 6.221, "beta": 131.4}, "sites": [["Au", "4a", 0, 0.0078, 0], ["Al", "4a", 0.0993, 0.3806, 0.4809], ["S", "4a", 0.1665, 0.3824, 0.1833], ["S", "4a", 0.265, 0.171, 0.7728]], "relaxed_in": "r²SCAN", "before_relaxation": {"source": "a calculated one from the Alexandria database", "space_group": "Cc", "cell": {"a": 8.605, "b": 8.909, "c": 6.295, "beta": 131.54}, "sites": [["Au", "4a", 0, 0.0025, 0], ["Al", "4a", 0.1027, 0.3809, 0.4848], ["S", "4a", 0.1669, 0.3853, 0.1852], ["S", "4a", 0.2668, 0.1737, 0.7758]]}}, "notes_on_the_results": {"notes": ["Through its 4 S, Al shares corners with 4 Al (Al–S–Al 110 to 120°). That count leaves out Au.", "The crystal lies 70 meV per atom above another structure of this formula, one from OQMD in space group R-3m. That structure has a formation energy of −0.858 eV per atom and 19.4 Å³ per atom, and is listed with 4 atoms in its primitive cell. On its own mesh of k-points, that structure's gap is 2.2 eV in r²SCAN.", "No moments survive from a start with parallel spins.", "The band gap is indirect, from the zone-boundary point k = (0, 1, 0) to Γ. The least direct gap lies at Γ. Here k is in the reciprocal axes of the conventional cell."]}, "run_times": {"relaxation_and_ground_state": ["The learned potential PET-MAD, first guess at the structure, which DFT may not use (8 atoms): 10 s on 4 vCPUs (AMD EPYC).", "Our DFT code, r²SCAN single point, 3 runs (8 atoms): from 10 s (36 k-points) to 24 s (6×6×6 k-mesh) on 4 vCPUs (Intel Xeon), summing to 48 s.", "Our DFT code, r²SCAN relaxation (8 atoms, 60 k-points, 7 steps): 26 s on 4 vCPUs (Intel Xeon).", "Our DFT code, r²SCAN single point with band energies, 2 runs (8 atoms, 60 k-points): 14 s (bands at 10 k-points) and 36 s (bands at 119 k-points) on 4 vCPUs (Intel Xeon).", "Our DFT code, r²SCAN+SOC single point with band energies (8 atoms, 36 k-points, bands at 12 k-points): 29 s on 4 vCPUs (Intel Xeon).", "Our DFT code, r²SCAN+SOC single point with band energies (8 atoms, 36 k-points, with a search for the band edges over many further k-points): 6 s on 16 vCPUs (AMD EPYC).", "Together these used 12 vCPU-minutes."]}}